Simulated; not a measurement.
{"formula": "C12H18N4NiO3", "space_group": "P-1", "property": "electric field gradients and quadrupole couplings", "method": {"name": "r²SCAN+rVV10", "program": "our DFT code", "known_error": "In our tests on 74 crystals, 83 quadrupole couplings of various elements lay typically 10% from the measured ones, and within 25% four times in five, though small ones can be far off."}, "notes": ["The gradients are for atoms at rest. Vzz is the tensor's principal value of largest size. A coupling is the size of eQVzz/h, for the isotope's tabulated quadrupole moment Q (Stone, IAEA, INDC(NDS)-0833, 2021). A site's number counts its element's sites in the structure's order.", "The gradient at Ni is less sure than the known error says. In our repeats of gradients over 0.3 × 10²¹ V/m² that passed our other checks, our DFT code's and VASP's sizes differed by over a quarter at 17 of 48 sites of Ni and 12 of 44 of Ir, against 4% of all others.", "Our tests had no ²H, and no ¹⁴N in a molecule. Where water or a CH₃, NH₃ or NH₄ group turns, a measured coupling is an average, and can be far smaller."], "caution": "Some of these results are doubtful; see the notes after them.", "values": {"sites": {"N1": {"Vzz_1e21_V_per_m2": -4.6, "asymmetry": 0.07, "Vzz_axis": "at 47° to its shortest bond (to C)", "isotope": "14N", "quadrupole_coupling_size_MHz": 2.27, "highest_NQR_line_MHz": 1.74}, "N2": {"Vzz_1e21_V_per_m2": -4.46, "asymmetry": 0.12, "Vzz_axis": "at 46° to its shortest bond (to C)", "isotope": "14N", "quadrupole_coupling_size_MHz": 2.21, "highest_NQR_line_MHz": 1.72}, "N3": {"Vzz_1e21_V_per_m2": 4.61, "asymmetry": 0.71, "Vzz_axis": "at 36° to its shortest bond (to C)", "isotope": "14N", "quadrupole_coupling_size_MHz": 2.28, "highest_NQR_line_MHz": 2.12}, "N4": {"Vzz_1e21_V_per_m2": 4.79, "asymmetry": 0.65, "Vzz_axis": "at 36° to its shortest bond (to C)", "isotope": "14N", "quadrupole_coupling_size_MHz": 2.37, "highest_NQR_line_MHz": 2.16}, "H1": {"Vzz_1e21_V_per_m2": 2.62, "asymmetry": 0.05, "isotope": "2H", "quadrupole_coupling_size_MHz": 0.181, "highest_NQR_line_MHz": 0.138}, "H2": {"Vzz_1e21_V_per_m2": 2.85, "asymmetry": 0.02, "isotope": "2H", "quadrupole_coupling_size_MHz": 0.197, "highest_NQR_line_MHz": 0.149}, "H3": {"Vzz_1e21_V_per_m2": 2.67, "asymmetry": 0.05, "isotope": "2H", "quadrupole_coupling_size_MHz": 0.185, "highest_NQR_line_MHz": 0.141}, "H4": {"Vzz_1e21_V_per_m2": 2.77, "asymmetry": 0.02, "isotope": "2H", "quadrupole_coupling_size_MHz": 0.191, "highest_NQR_line_MHz": 0.145}, "H5": {"Vzz_1e21_V_per_m2": 2.68, "asymmetry": 0.03, "isotope": "2H", "quadrupole_coupling_size_MHz": 0.185, "highest_NQR_line_MHz": 0.14}, "H6": {"Vzz_1e21_V_per_m2": 2.66, "asymmetry": 0.02, "isotope": "2H", "quadrupole_coupling_size_MHz": 0.184, "highest_NQR_line_MHz": 0.139}, "H7": {"Vzz_1e21_V_per_m2": 2.55, "asymmetry": 0.05, "isotope": "2H", "quadrupole_coupling_size_MHz": 0.176, "highest_NQR_line_MHz": 0.135}, "H8": {"Vzz_1e21_V_per_m2": 2.71, "asymmetry": 0.05, "isotope": "2H", "quadrupole_coupling_size_MHz": 0.187, "highest_NQR_line_MHz": 0.143}, "H9": {"Vzz_1e21_V_per_m2": 2.58, "asymmetry": 0.06, "isotope": "2H", "quadrupole_coupling_size_MHz": 0.178, "highest_NQR_line_MHz": 0.137}, "H10": {"Vzz_1e21_V_per_m2": 2.79, "asymmetry": 0.03, "isotope": "2H", "quadrupole_coupling_size_MHz": 0.193, "highest_NQR_line_MHz": 0.146}, "H11": {"Vzz_1e21_V_per_m2": 2.65, "asymmetry": 0.05, "isotope": "2H", "quadrupole_coupling_size_MHz": 0.183, "highest_NQR_line_MHz": 0.139}, "H12": {"Vzz_1e21_V_per_m2": 2.62, "asymmetry": 0.02, "isotope": "2H", "quadrupole_coupling_size_MHz": 0.181, "highest_NQR_line_MHz": 0.137}, "H13": {"Vzz_1e21_V_per_m2": 2.72, "asymmetry": 0.03, "isotope": "2H", "quadrupole_coupling_size_MHz": 0.188, "highest_NQR_line_MHz": 0.142}, "H14": {"Vzz_1e21_V_per_m2": 3.75, "asymmetry": 0.12, "isotope": "2H", "quadrupole_coupling_size_MHz": 0.259, "highest_NQR_line_MHz": 0.202}, "H15": {"Vzz_1e21_V_per_m2": 3.58, "asymmetry": 0.12, "isotope": "2H", "quadrupole_coupling_size_MHz": 0.247, "highest_NQR_line_MHz": 0.193}, "H16": {"Vzz_1e21_V_per_m2": 2.71, "asymmetry": 0.04, "isotope": "2H", "quadrupole_coupling_size_MHz": 0.187, "highest_NQR_line_MHz": 0.142}, "H17": {"Vzz_1e21_V_per_m2": 2.67, "asymmetry": 0.03, "isotope": "2H", "quadrupole_coupling_size_MHz": 0.185, "highest_NQR_line_MHz": 0.14}, "H18": {"Vzz_1e21_V_per_m2": 2.71, "asymmetry": 0.05, "isotope": "2H", "quadrupole_coupling_size_MHz": 0.187, "highest_NQR_line_MHz": 0.142}, "Ni": {"Vzz_1e21_V_per_m2": -11.2, "asymmetry": 0.42, "isotope": "61Ni", "quadrupole_coupling_size_MHz": 44.0, "highest_NQR_line_MHz": 22.6}, "C1": {"Vzz_1e21_V_per_m2": 1.29, "asymmetry": 0.88}, "C2": {"Vzz_1e21_V_per_m2": 3.24, "asymmetry": 0.3}, "C3": {"Vzz_1e21_V_per_m2": 3.0, "asymmetry": 0.21}, "C4": {"Vzz_1e21_V_per_m2": 1.03, "asymmetry": 0.5}, "C5": {"Vzz_1e21_V_per_m2": 1.2, "asymmetry": 0.87}, "C6": {"Vzz_1e21_V_per_m2": 3.8, "asymmetry": 0.3}, "C7": {"Vzz_1e21_V_per_m2": 1.14, "asymmetry": 0.36}, "C8": {"Vzz_1e21_V_per_m2": 3.84, "asymmetry": 0.28}, "C9": {"Vzz_1e21_V_per_m2": 2.62, "asymmetry": 0.13}, "C10": {"Vzz_1e21_V_per_m2": 2.58, "asymmetry": 0.14}, "C11": {"Vzz_1e21_V_per_m2": 2.59, "asymmetry": 0.31}, "C12": {"Vzz_1e21_V_per_m2": 2.62, "asymmetry": 0.32}, "O1": {"Vzz_1e21_V_per_m2": -13.2, "asymmetry": 0.5, "isotope": "17O", "quadrupole_coupling_size_MHz": 8.18, "highest_NQR_line_MHz": 2.35}, "O2": {"Vzz_1e21_V_per_m2": -13.4, "asymmetry": 0.85, "isotope": "17O", "quadrupole_coupling_size_MHz": 8.28, "highest_NQR_line_MHz": 2.25}, "O3": {"Vzz_1e21_V_per_m2": -13.5, "asymmetry": 0.51, "isotope": "17O", "quadrupole_coupling_size_MHz": 8.34, "highest_NQR_line_MHz": 2.39}}}, "structure": {"cell": {"a": 7.824, "b": 9.673, "c": 9.629, "alpha": 112.76, "beta": 102.94, "gamma": 104.8}, "sites": [["N", "2i", 0.1612, 0.0197, 0.362], ["N", "2i", 0.2045, 0.7273, 0.1354], ["N", "2i", 0.2911, 0.9422, 0.5691], ["N", "2i", 0.3223, 0.6994, 0.3809], ["H", "2i", 0.0611, 0.0183, 0.8334], ["H", "2i", 0.0502, 0.753, 0.6826], ["H", "2i", 0.0064, 0.7476, 0.9645], ["H", "2i", 0.0252, 0.5166, 0.7665], ["H", "2i", 0.0597, 0.2845, 0.5855], ["H", "2i", 0.1848, 0.3313, 0.3312], ["H", "2i", 0.168, 0.071, 0.1699], ["H", "2i", 0.1868, 0.3917, 0.8911], ["H", "2i", 0.2463, 0.8641, 0.014], ["H", "2i", 0.2512, 0.6443, 0.7951], ["H", "2i", 0.2301, 0.6189, 0.534], ["H", "2i", 0.2933, 0.3822, 0.6041], ["H", "2i", 0.3503, 0.8833, 0.7613], ["H", "2i", 0.3798, 0.2735, 0.1235], ["H", "2i", 0.377, 0.1599, 0.9598], ["H", "2i", 0.4054, 0.5421, 0.9464], ["H", "2i", 0.4747, 0.669, 0.5723], ["H", "2i", 0.4556, 0.0465, 0.2888], ["Ni", "2i", 0.2336, 0.8464, 0.351], ["C", "2i", 0.0895, 0.2416, 0.3496], ["C", "2i", 0.0824, 0.0705, 0.2454], ["C", "2i", 0.1494, 0.7464, 0.9898], ["C", "2i", 0.1637, 0.2736, 0.5262], ["C", "2i", 0.165, 0.6023, 0.856], ["C", "2i", 0.2017, 0.1268, 0.5084], ["C", "2i", 0.2606, 0.5229, 0.9441], ["C", "2i", 0.2647, 0.6107, 0.11], ["C", "2i", 0.2846, 0.0883, 0.6374], ["C", "2i", 0.3313, 0.5849, 0.2531], ["C", "2i", 0.3568, 0.7053, 0.5389], ["C", "2i", 0.3928, 0.8784, 0.6594], ["O", "2i", 0.3389, 0.1851, 0.7838], ["O", "2i", 0.3842, 0.1675, 0.0652], ["O", "2i", 0.383, 0.4718, 0.2473]], "relaxed_in": "r²SCAN+rVV10", "starting_structure": "a measured one from the Crystallography Open Database"}, "ground_state": {"method": "r²SCAN+rVV10", "program": "our DFT code", "energy_above_hull_meV_per_atom": 150, "magnetic_order": "none"}, "notes_on_the_results": {"notes": ["By Löwdin's projections, N1's p orbital along the axis of Vzz holds 1.47 electrons, and the two across it 1.22 each on average; N3's p orbital along the axis of Vzz holds 1.16 electrons, and the two across it 1.45 each on average; N4's p orbital along the axis of Vzz holds 1.15 electrons, and the two across it 1.45 each on average. These counts move charge from anions to cations, so they compare only between sites with like neighbours, and to about 0.03 electron. In our tests such counts followed large changes of a gradient, but not always those of about 10%.", "Where the asymmetry is near 1, Vzz's sign and axis say little.", "The remaining notes are on the crystal's structure and ground state.", "Its volume ends 9% smaller and its cell's a ends 7% shorter than in the measured structure from which it began. The calculation leaves out thermal and zero-point expansion.", "In our tests on crystals of molecules, so narrow a gap in r²SCAN+rVV10 was typically 40 to 50% narrower than HSE06's."]}, "run_times": {"this_property": ["Our DFT code, r²SCAN+rVV10 single point with electric field gradients (76 atoms, 80 k-points): 60 s on 16 vCPUs (Intel Xeon).", "Our DFT code, r²SCAN+rVV10 single point (76 atoms, 80 k-points): 40 s on 16 vCPUs (AMD EPYC).", "Together these used 27 vCPU-minutes."]}}